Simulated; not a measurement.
{"formula": "GaN", "space_group": "P6_3mc", "property": "a first look at the phonon spectrum and its stability", "method": {"name": "harmonic phonons in a learned potential, starting from the crystal as relaxed in r²SCAN", "program": "the learned potential PET-MAD", "settings": {"potential": "PET-MAD"}, "run_in": "PET-MAD", "by_quantity": ["standard entropy: PET-MAD, harmonic, on a structure that the potential relaxed and DFT didn't, at 298 K", "heat capacity: PET-MAD, harmonic, at constant volume, on a structure that the potential relaxed and DFT didn't, at 298 K", "highest phonon at Γ without LO–TO splitting: PET-MAD, harmonic, on a structure that the potential relaxed and DFT didn't"], "in_general": "The potential, and not DFT, relaxes the crystal. Force constants come from moving each atom in a supercell. A potential has no electric fields or spins, so the LO–TO splitting is missing. In PET-MAD, 14 of 217 non-magnetic crystals known at room temperature have imaginary modes, and nine in ten of the stable ones' entropies lie within 8% of measured ones (CRC Handbook; Robie and Hemingway, 1995). The potential gives the forces, and no DFT is run. Our own scripts relax the crystal, and find the force constants and frequencies at the calculated wavevectors. phonopy interpolates, and the scripts sum over its modes."}, "notes": ["Harmonic phonons in the learned potential PET-MAD, which learned r²SCAN, from moving each atom in a supercell at least 12 Å across. The potential itself relaxed the crystal, to 11.37 Å³ per atom, and every value here is for that structure, which DFT didn't relax. The potential has no electric fields, so a polar insulator's LO–TO splitting is missing, and the top of its spectrum may be too low.", "Dispersion: every mode's frequency in cm⁻¹ along three lines from Γ, in the reciprocal axes of the conventional cell, up to the wave that doubles the primitive cell. A point with * is interpolated."], "values": {"has_no_imaginary_phonon_by_a_learned_potential": true, "lowest_optical_phonon_at_Γ_(negative_if_imaginary)_by_a_learned_potential_in_cm⁻¹": 142, "highest_phonon_at_Γ_without_the_LO_shift_by_a_learned_potential_in_cm⁻¹": 682, "lowest_phonon_among_the_waves_that_double_the_cell_(negative_if_imaginary)_by_a_learned_potential_in_cm⁻¹": 107, "most_imaginary_phonon_(negative_or_0_if_there_is_none)_by_a_learned_potential_in_cm⁻¹": 0, "top_of_the_phonon_spectrum_by_a_learned_potential_in_cm⁻¹": 731, "mean_phonon_frequency_by_a_learned_potential_in_cm⁻¹": 417, "ratio_of_the_lowest_phonon_gap's_upper_edge_to_its_lower_(1_if_there_is_no_gap)_by_a_learned_potential": 1.55, "zero-point_energy_by_a_learned_potential_in_meV_per_atom": 77.5, "vibrational_entropy_at_298_K_by_a_learned_potential_in_J/(K·mol_of_atoms)": 16.2, "harmonic_heat_capacity_at_298_K_by_a_learned_potential_in_J/(K·mol_of_atoms)": 17.6}, "structure": {"cell": {"a": 3.183, "c": 5.183}, "sites": [["Ga", "2b", "1/3", "2/3", 0], ["N", "2b", "1/3", "2/3", 0.3769]], "relaxed_in": "r²SCAN", "starting_structure": "a calculated one from the Materials Project"}, "notes_on_the_results": {"notes": ["Stability: no mode is imaginary at the wavevectors that were calculated, and the interpolation finds none between them, though it can miss a weak instability to a uniform strain.", "At Γ the optical modes are at 142 (×2), 329, 524, 555 (×2), 565 (×2) and 682 cm⁻¹. The whole spectrum's top is 731 cm⁻¹.", "On the zone's boundary, where a wave doubles the cell, the lowest mode at each point is 107 cm⁻¹ at A, 139 cm⁻¹ at M and 168 cm⁻¹ at L. The softest has 86% of its kinetic energy on Ga and 14% on N, and moves the atoms mostly perpendicular to c. Ga moves furthest.", "Branches, with each element's share of their kinetic energy: 6 from 0 to 337 cm⁻¹ (93% Ga); 6 from 524 to 731 cm⁻¹ (93% N). The gap between them is 187 cm⁻¹ wide, and the frequency of its upper edge is 1.55 times that of its lower edge.", "The mean frequency is 417 cm⁻¹. By element it is 241 for Ga and 592 for N. At 298 K the root-mean-square displacement along one axis, averaged over all directions, is 0.058 Å for Ga and 0.062 Å for N.", "The zero-point energy is 77.5 meV per atom, and the vibrational free energy, with it, is 56 meV per atom at 298 K, −18 at 600 K and −171 at 1000 K. At 298 K the entropy is 16.2 and the heat capacity at constant volume 17.6 J/(K·mol of atoms), which is 70% of 3R. These leave out anharmonicity, thermal expansion and any part of the electrons or spins.", "Along (ζ, 0, 0), ζ = 0: 0 (×3), 142 (×2), 329, 524, 555 (×2), 565 (×2), 682; ζ = 1/8*: 56, 60, 112, 150, 178, 320, 529, 557, 574, 587, 627, 680; ζ = 1/4: 106, 113, 175, 209, 232, 301, 543, 561, 591, 622, 674, 718; ζ = 3/8*: 132, 159, 193, 245, 278, 304, 564, 567, 605, 629, 669, 722; ζ = 1/2: 139, 181, 194, 236, 305, 314, 571, 577, 610, 627, 668, 692.", "Along (ζ, ζ, 0), ζ = 0: as above; ζ = 1/6*: 128, 139, 194, 224, 238, 296, 549, 584, 599, 624, 672, 719; ζ = 1/4: 176, 189, 230, 235, 273, 294, 575, 605, 625, 628, 660, 694; ζ = 1/3*: 210 (×2), 213, 245, 281 (×2), 596 (×2), 639 (×2), 641, 681; ζ = 1/2: 139, 181, 194, 236, 305, 314, 571, 577, 610, 627, 668, 692.", "Along (0, 0, ζ), ζ = 0: as above; ζ = 1/8*: 31 (×2), 66, 140 (×2), 322, 555 (×2), 565 (×2), 582, 686; ζ = 1/4: 60 (×2), 124, 134 (×2), 304, 556 (×2), 563 (×2), 675, 688; ζ = 3/8*: 86 (×2), 123 (×2), 178, 276, 558 (×2), 561 (×2), 688, 715; ζ = 1/2: 107 (×4), 232 (×2), 559 (×4), 703 (×2)."]}, "run_times": {"this_calculation": ["The learned potential PET-MAD, relaxation, and finite-displacement phonons in a supercell (256 atoms, 24 displacements): 35 s on 4 vCPUs (AMD EPYC).", "phonopy, phonon spectrum and thermal properties from given force constants (4 atoms): 2 s on 4 vCPUs (AMD EPYC).", "phonopy, phonon dispersion from given force constants (4 atoms): 2 s on 4 vCPUs (AMD EPYC).", "Together these used 2.6 vCPU-minutes."]}}